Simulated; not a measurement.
{"formula": "ScRhF6", "space_group": "R-3", "property": "point defect", "of": {"defect": "interstitial H"}, "method": {"name": "r²SCAN supercell at one k-point, searched from several starting structures in PBEsol, corrected for its size, and set against HSE06's band edges", "program": "VASP 6.6.1, with our DFT code for the band edges and the permittivity, and pydefect 0.10.1 for the correction", "known_error": "This sort of defect wasn't checked systematically, but donors' levels deeper than 0.1 eV were 0.4 eV from measured ones on average, and anion vacancies' 0.6 eV; formation energies were 0.5 eV off for Schottky and Frenkel pairs, nearly all in halides, and a like calculation of neutral oxygen vacancies was 0.8 eV off."}, "notes": ["Charges from +1 to −1 were calculated, in a supercell of 64 atoms whose images lie 10.2 Å apart. There, at one k-point, VASP relaxed twelve defect structures with PBEsol, and then, with r²SCAN, the best at each charge that the defect held. A relaxation stops, often at its first step in the second functional, once it is predicted to gain under 4 meV more in the first or 8 meV in the second, and that gain is counted. One that runs out of steps may have up to 50 meV left. The size correction (after Kumagai and Oba) uses a static permittivity of 6.0 to 6.7 by axis.", "Only a few of its possible places were calculated, so a lower one may have been missed. Only the nearest neighbours are listed, so longer bonds may be left out.", "The remaining notes are on the crystal's structure and ground state.", "In our tests on compounds of Rh, Ir, Pd, Pt or Au with oxygen or a halogen, the gap in r²SCAN was typically 30 to 50% narrower than HSE06's, which may itself be too wide."], "caution": "Some of these results are doubtful; see the notes after them.", "structure": {"cell": {"a": 5.121, "c": 13.945}, "sites": [["Sc", "3a", 0, 0, 0], ["Rh", "3b", 0, 0, 0.5], ["F", "18f", 0.0053, 0.3712, 0.2494]], "relaxed_in": "r²SCAN", "starting_structure": "a calculated one, made by putting other elements into a structure from the Materials Project or the Crystallography Open Database and relaxing it with the learned potential PET-OMat"}, "values": {"stable_charges": null, "transition_levels": null, "formation_energy_with_fermi_level_at_valence_band_top_eV": null, "formation_energy_with_fermi_level_in_mid_gap_eV": null}, "ground_state": {"method": "r²SCAN", "program": "our DFT code", "energy_above_hull_meV_per_atom": 22, "magnetic_order": "none"}, "notes_on_the_results": {"notes": ["The band edges are HSE06's, by our DFT code, 4.3 eV apart. Aligned by the mean electrostatic potential, HSE06's valence-band top lies 1.22 eV below r²SCAN's, and its conduction-band bottom 0.75 eV above r²SCAN's, whose gap is 2.35 eV with the supercell's settings. Unless it is said below, a deep level stays put while those edges move, so its depth changes by that edge's shift.", "The defect's levels aren't settled, since at a charge of 0 and −1 a run didn't finish or didn't settle.", "The study goes on without counting those runs of the defect, so none of the numbers below is settled. As the Fermi level rises through the gap, the defect's charge goes from +1 to 0, then −1. (+1/0) lies 2.77 eV above the valence-band top and 1.55 eV below the conduction-band bottom. (0/−1) lies 3.15 eV above the valence-band top and 1.17 eV below the conduction-band bottom. A missing state could only deepen the donor level.", "At a charge of +1, it has 2 F at 1.15 Å. At a charge of 0, with one unpaired electron and 84% of the atoms' spin on two Rh, it has 2 F at 1.15 Å. At a charge of −1, it has 1 Rh at 1.47 Å and 1 F at 1.58 Å, and one F atom has moved 1.0 Å away from it.", "Formation energy, not settled: 1.22 eV with the Fermi level in mid-gap (−0.94 eV at the valence-band top and 0.66 eV at the conduction-band bottom), under the conditions of growth that favour the defect most, with a chemical potential, counted from the element at 0 K, of −0.88 eV for H, in equilibrium with elemental Rh, solid ScF₃ from the Materials Project and solid HF from our own calculations. Steam and other gaseous compounds are counted only as solids at 0 K, so in a crystal that hydrogen reduces easily the true energy is higher. Where the energy is below zero, the defect would form until it had moved the Fermi level. These energies put the crystal 22 meV per atom above its competing phases, which is within the functional's error, so the chemical potentials are those at which those phases coexist. From H₂ gas at 1000 K and 1 bar, whatever else that would form, H⁺ costs −1.11 eV with the Fermi level at the valence-band top.", "At a charge of 0 the defect can capture a hole from the valence-band top, which frees 2.77 eV. Its luminescence isn't settled, since its levels aren't, so these numbers are only for information. The atoms then move, by 1.7 amu^½ Å in mass-weighted distance, and give 0.97 eV to phonons, so the emission peaks at 1.80 eV. Of that relaxation, 0.38 eV is the correction for the cell's size, mostly for the ions' polarisation beyond it. The motion and its forces are only those within the cell. By the forces that set off that motion, the phonons' mean energy is 64 meV, and so the Huang–Rhys factor is 15. That makes the band 0.59 eV wide at half its height in the cold, and 0.64 eV at 300 K. The two states' parabolas cross 0.83 eV up, which is the classical barrier to capture without light. Any error in HSE06's gap passes into these energies.", "At a charge of 0 and −1 at least one starting structure didn't settle, or rearranged the whole cell, and is left out."]}, "run_times": {"this_property": ["Our DFT code, r²SCAN single point (8 atoms, 98 k-points): 6 s on 4 vCPUs (Intel Xeon).", "Our DFT code, HSE06 single point with band energies (8 atoms, 98 k-points, bands at 3 k-points): 28 s on 16 vCPUs (Intel Xeon).", "Our DFT code, r²SCAN single point with band energies (8 atoms, 6×6×6 k-mesh, bands at 4 k-points): 6 s on 4 vCPUs (Intel Xeon).", "Our DFT code, r²SCAN DFPT Γ-point phonons, permittivity and Born charges with their ground state (8 atoms, 162 k-points, 648-point k-mesh for the field's response in a reduced basis): 2.9 min on 16 vCPUs (Intel Xeon).", "pydefect, finite-size charge corrections, 13 runs: 2 to 3 s each on 4 vCPUs (AMD EPYC), summing to 28 s.", "Its runs, timed or not, include those on the perfect crystal, and any on an element, but not those behind its hull of competing phases."]}}